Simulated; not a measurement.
{"formula": "Y2Sc2Ge2O", "space_group": "I4/mmm", "property": "magnetic moments under pressure", "method": {"name": "r²SCAN, from cells of slightly less and more volume with the shape and atoms relaxed, at 0 K", "program": "dft", "known_error": "In our tests of r²SCAN on three strongly magnetic metals, the net moment's fall with pressure was within 12% of the measured one in two of them, but three times too small in YFe₂, and in 29 crystals whose d ln m/d ln V was 1 or more, another meta-GGA found no magnetic order in half, and typically differed by a factor of two in the rest."}, "notes": ["The remaining notes are on the crystal's structure and ground state.", "r²SCAN can give a metal moments that are too large, or that the real one lacks, and can choose the wrong order."], "structure": {"cell": {"a": 4.226, "c": 15.543}, "sites": [["Y", "4e", 0, 0, 0.1742], ["Sc", "4c", 0, 0.5, 0], ["Ge", "4e", 0, 0, 0.37], ["O", "2a", 0, 0, 0]], "relaxed_in": "r²SCAN", "starting_structure": "a guess, made by putting other elements into another crystal's structure, and relaxing or resizing it with learned potentials"}, "values": {"log_moment_slope_with_log_volume": 0.44, "hydrostatic_bulk_modulus_GPa": 96.3}, "ground_state": {"method": "r²SCAN", "program": "dft", "energy_above_hull_meV_per_atom": 0, "magnetic_order": "ferromagnetic"}, "notes_on_the_results": {"notes": ["With 2% less and more volume (steps of 0.02 in ln V), and the shape and atoms relaxed, in the same magnetic order, the pressure changes by +2.01 and −1.84 GPa, which is a bulk modulus of 96.3 GPa. Each 1% of volume changes a by 0.28% and c by 0.43%.", "The integral of the spin density's size, which is 0.27 μB per atom, changes by −0.96% when squeezed and by +0.80% when stretched, so d ln m/d ln V is 0.44. The net moment changes by −0.014 and +0.011 μB per formula unit."]}, "run_times": {"this_property": ["r²SCAN relaxation in a fixed cell, 5 runs (7 atoms, 800 k-points, spin-polarised): from 15 s (1 step) to 29 s (2 steps) on 16 vCPUs, summing to 1.8 min."]}}